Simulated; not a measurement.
{"formula": "Lu2GeO5", "space_group": "P2_1/c", "property": "band gap", "method": {"name": "HSE06, without phonons or spin–orbit coupling, but for the values that name the coupling", "program": "dft"}, "notes": ["The change that spin–orbit coupling makes to the gap is from HSE06 made self-consistent with it.", "Coordinates of k are in the reciprocal axes of the conventional cell."], "values": {"band_gap_eV": 5.47, "gap_type": "direct", "valence_top_at": "Γ", "conduction_bottom_at": "Γ", "least_direct_gap_eV": 5.47, "band_gap_with_spin_orbit_eV": 5.46, "least_direct_gap_with_spin_orbit_eV": 5.46}, "structure": {"cell": {"a": 9.167, "b": 6.793, "c": 6.652, "beta": 98.05}, "sites": [["Lu", "4e", 0.0324, 0.1193, 0.2262], ["Lu", "4e", 0.3478, 0.1433, 0.9744], ["Ge", "4e", 0.3002, 0.6039, -0.0203], ["O", "4e", 0.1073, 0.648, 0.969], ["O", "4e", 0.1049, 0.1196, 0.9115], ["O", "4e", 0.281, 0.0672, 0.2734], ["O", "4e", 0.3632, 0.0744, 0.6583], ["O", "4e", 0.404, 0.6835, 0.4853]], "relaxed_in": "r²SCAN", "starting_structure": "a calculated one from the Open Quantum Materials Database"}, "ground_state": {"method": "r²SCAN", "program": "dft", "energy_above_hull_meV_per_atom": 13, "band_gap_eV": 4.26, "magnetic_order": "none"}, "notes_on_the_results": {"notes": ["The valence bands are as high at a point near k = (0, 0.38, 0), to within 0.01 eV."], "on_the_method": {"known_error": "In our tests on crystals other than halides to which it gave 4 to 6 eV, HSE06 missed 14 measured band gaps by 0.4 eV on average, nearly always too narrow, and 28 edges of absorption by as much, either way."}}, "run_times": {"this_property": ["HSE06 single point with band energies (32 atoms, 12 k-points, bands at 7 k-points): 76 s on 16 vCPUs (AMD EPYC).", "r²SCAN+SOC single point with band energies (32 atoms, 18 k-points, with a search for the band edges over many further k-points): 36 s on 16 vCPUs (AMD EPYC).", "HSE06+SOC single point with band energies (32 atoms, 12 k-points, bands at 1 k-point): 9.4 min on 8 vCPUs (AMD EPYC).", "Together these used 1.7 vCPU-hours."]}}